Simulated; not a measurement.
{"material": "amorphous SiO₂/largely crystalline HfO₂ with an oxide layer of 75% Ge and 25% B", "family": "dipole layers between amorphous silica and largely crystalline hafnia", "design": {"dopant": "Ge", "codopant": "B", "share": 25}, "added_cations_1e14_per_cm2": {"B": 1.81, "Ge": 5.44}, "method": "Learned potentials made this structure. NEP89 quenched the two films, and PET-MAD relaxed them, and then, with every mass set to 25 u, melted the middle of the stack at 5000 K, held it at 3200 K for 4.5 ps, cooled it to 1400 K in 9 ps and then to 100 K, and relaxed it. r²SCAN at 500 eV (PAW, Γ point, dipole correction) then relaxed it for up to 12 steps, towards 0.12 eV/Å. Atoms tagged 0 stayed where the potentials put them, and those tagged 2 moved as one body. The undoped stacks' and crystalline oxides' values were calculated beforehand in the DFT code, with the same PAW files. A threshold shift is the vacuum step of a blank, which is the same stack with a layer of HfO₂, less this stack's.", "check_against_measurements": "This method missed its check: for six elements, differences between mean shifts were 0.32 V off, where 0.25 was allowed and predicting no change gives 0.44. That supports a large change's direction, and not its size. The other quantities are unchecked. No measured shift was compared for B. No measured shift was compared for Ge.", "limits": "There is no silicon channel, gate metal or fixed charge, and the layer was put at the interface by hand. The potentials have no explicit long-range electrostatics. PET-MAD's energies favour large dipoles more than r²SCAN's do, so it probably exaggerates differences between layers. The slab's free faces can set its gap. The melt's height is fixed by an assumed volume for each oxide, which the added thickness mostly repeats.", "note": "This is one small glass. Its step scatters from glass to glass by 0.6 to 1.2 V, depending on the layer, so only the mean of many is a prediction. A state's shares are as the DFT code divides it among the atoms, and another division would give other shares.", "zero_of_the_shifts": "The blank only adds HfO₂ to HfO₂, which should shift nothing, yet its vacuum step lies 0.26 ± 0.05 V from that of the stack with no layer, for an unknown cause. So the zero of these shifts is unsure by about that much, and those from the blank were mostly more negative than the measured ones. This layer's mean shift is negative from the blank and positive from the stack with no layer, so the calculation doesn't show which way it moves a threshold.", "threshold_shift_of_all_cells_V": {"mean": -0.161, "standard_error": 0.087, "cells": 124, "mean_from_the_stack_with_no_layer": 0.099}, "r2SCAN": {"vacuum_step_hafnia_less_silica_eV": -1.052, "slab_gap_eV": 4.004, "highest_filled_state_shares": {"Si": 0.0, "O": 0.94, "Hf": 0.06, "Ge": 0.0, "B": 0.0}, "lowest_empty_state_shares": {"Si": 0.03, "O": 0.55, "Hf": 0.19, "Ge": 0.23, "B": 0.01}, "threshold_shift_V": -0.196, "largest_force_left_eV_per_angstrom": 0.091, "dopants": {"B": {"effective_coordination_number": 2.92, "oxygen_bond_angstrom": 1.383, "share_of_its_oxygens_on_Si": 0.0, "share_of_its_oxygens_on_Hf": 0.67}, "Ge": {"effective_coordination_number": 4.06, "oxygen_bond_angstrom": 1.761, "share_of_its_oxygens_on_Si": 0.19, "share_of_its_oxygens_on_Hf": 0.62}}, "Si_O_Si_bridges": 44, "oxygens_on_one_Si": 8, "O_O_bonds": 0}, "structure_from_the_learned_potentials": {"cell_angstrom": [10.5, 10.5, 29.0], "elements": "Si O O O O O O Si O Si O O Si O Si Si O O O O O O O Si O Si Si Si O Si O O Si O Si O O O Si Si O O O O O O Si Si O O O O O O Si Si O O O O O Si Si O O O O Si O Si O Si Hf O O Hf O O Hf Hf Hf O O Hf O O Hf O O O O O O Hf Hf O O Hf O O O O O O O O Hf O O Hf O O Hf Hf O O Hf O O O O O O Hf O Hf O O O Hf O O O Hf Hf Hf Hf O O O O O Hf Hf Ge O B O O O O O O O O O B O O Ge Ge Ge O Ge Ge O O", "tags": "11101010101011101001100101010110001111101001011000011100110100110100000121111222111222112121221211121112111222122122121122212111121221212121222211111111111111111111111", "positions_angstrom": [[7.222, 4.028, 11.866], [2.688, 9.986, 11.156], [0.257, 6.126, 12.215], [4.388, 4.452, 6.127], [2.467, 7.302, 11.595], [7.135, 4.186, 6.06], [1.764, 1.975, 11.838], [8.097, 5.47, 6.435], [7.473, 2.425, 12.032], [2.338, 1.19, 5.871], [6.311, 1.446, 9.867], [5.652, 2.505, 7.504], [5.841, 7.888, 9.609], [6.815, 6.623, 9.992], [9.866, 4.86, 12.689], [0.326, 8.301, 8.496], [8.273, 4.954, 12.712], [5.387, 7.601, 8.105], [7.51, 8.94, 7.038], [8.422, 8.541, 11.754], [6.635, 6.248, 17.882], [2.685, 3.723, 7.839], [7.8, 0.941, 7.629], [1.136, 3.237, 11.029], [9.202, 10.196, 5.483], [7.272, 1.096, 11.131], [0.176, 9.542, 5.814], [1.875, 5.907, 12.098], [9.549, 5.746, 5.734], [3.016, 1.066, 11.323], [8.601, 0.343, 10.487], [5.148, 8.707, 5.843], [6.307, 1.23, 8.276], [0.181, 9.492, 7.428], [2.831, 8.49, 10.55], [5.797, 4.497, 12.468], [9.538, 8.429, 9.444], [4.433, 8.216, 10.329], [7.279, 5.294, 9.157], [5.132, 10.328, 6.099], [8.29, 7.754, 16.233], [1.743, 5.409, 5.899], [5.978, 4.854, 8.341], [2.073, 4.594, 11.141], [0.517, 6.892, 7.706], [3.281, 1.702, 9.78], [6.937, 7.911, 15.406], [0.481, 6.482, 6.132], [0.49, 7.967, 5.346], [2.345, 2.781, 5.414], [3.814, 0.568, 5.554], [6.898, 9.112, 9.7], [1.742, 8.422, 9.338], [10.23, 3.598, 11.732], [2.765, 4.144, 6.269], [6.256, 7.944, 6.774], [7.599, 4.229, 10.304], [6.648, 10.475, 12.149], [8.501, 5.274, 8.011], [4.081, 1.129, 12.587], [6.557, 0.323, 5.436], [7.849, 10.387, 6.367], [7.755, 9.511, 12.868], [7.088, 8.6, 13.974], [1.267, 0.123, 5.242], [0.971, 2.785, 9.479], [5.297, 0.058, 7.725], [2.272, 2.344, 8.584], [1.971, 1.234, 7.455], [5.749, 4.013, 6.95], [7.004, 6.656, 6.155], [8.418, 9.219, 10.281], [9.992, 2.233, 23.323], [1.867, 0.487, 20.142], [8.967, 1.62, 18.591], [0.41, 5.77, 19.659], [9.935, 10.491, 19.71], [3.594, 3.981, 23.75], [2.152, 7.48, 22.228], [4.743, 5.73, 23.316], [5.922, 5.646, 19.622], [3.358, 8.19, 16.191], [7.044, 7.527, 20.013], [9.99, 5.732, 23.332], [5.992, 5.731, 21.731], [6.034, 0.48, 23.697], [4.103, 9.992, 16.984], [1.677, 5.432, 18.156], [8.842, 7.483, 23.758], [1.101, 6.76, 15.589], [8.846, 0.489, 23.758], [2.009, 3.921, 20.14], [8.843, 3.98, 23.753], [4.741, 9.227, 23.322], [0.989, 9.05, 19.549], [0.742, 9.225, 21.746], [4.963, 0.573, 18.635], [0.484, 1.894, 19.629], [3.228, 3.288, 17.566], [0.785, 3.983, 23.696], [10.02, 3.745, 19.766], [6.692, 2.655, 17.723], [0.019, 8.356, 17.784], [3.27, 9.229, 21.934], [1.931, 7.396, 20.134], [2.225, 9.703, 17.842], [5.263, 4.629, 14.376], [8.521, 2.233, 21.934], [0.786, 0.482, 23.696], [7.407, 7.482, 22.224], [10.498, 1.937, 14.565], [3.594, 7.48, 23.749], [9.993, 9.231, 23.333], [8.577, 3.696, 18.397], [8.52, 9.234, 21.947], [3.266, 5.73, 21.933], [8.6, 7.532, 18.245], [0.749, 2.231, 21.741], [7.173, 3.996, 19.939], [4.158, 5.994, 18.672], [0.74, 5.735, 21.744], [3.273, 2.229, 21.94], [6.035, 3.987, 23.696], [5.765, 2.191, 19.518], [3.595, 0.478, 23.752], [6.184, 9.409, 19.586], [6.052, 6.505, 15.196], [3.827, 5.47, 15.841], [9.87, 7.542, 19.916], [7.408, 0.483, 22.23], [4.802, 8.527, 18.486], [8.519, 5.733, 21.943], [6.034, 7.477, 23.692], [4.808, 6.991, 16.941], [7.405, 3.983, 22.224], [1.296, 8.625, 16.315], [4.741, 2.23, 23.329], [1.537, 3.832, 15.924], [5.995, 2.237, 21.746], [8.136, 0.929, 15.899], [0.784, 7.482, 23.706], [5.995, 9.226, 21.739], [2.156, 3.98, 22.224], [2.157, 0.479, 22.225], [2.178, 5.502, 15.245], [5.847, 8.766, 16.288], [8.831, 0.273, 18.935], [6.653, 3.474, 15.084], [9.243, 5.634, 18.342], [1.045, 2.333, 17.704], [9.06, 3.586, 16.478], [7.998, 9.702, 18.514], [3.053, 0.333, 15.338], [5.383, 1.016, 15.609], [8.904, 0.017, 13.367], [10.388, 4.691, 14.211], [1.963, 3.106, 17.119], [7.016, 0.688, 20.203], [4.652, 3.873, 19.701], [6.784, 2.029, 16.041], [10.328, 3.432, 15.38], [4.015, 1.407, 14.356], [2.605, 5.5, 13.523], [9.519, 0.529, 14.884], [3.092, 4.537, 18.862], [0.121, 9.827, 15.367], [3.953, 3.133, 14.456]]}, "structure_after_r2SCAN": {"cell_angstrom": [10.5, 10.5, 29.0], "elements": "Si O O O O O O Si O Si O O Si O Si Si O O O O O O O Si O Si Si Si O Si O O Si O Si O O O Si Si O O O O O O Si Si O O O O O O Si Si O O O O O Si Si O O O O Si O Si O Si Hf O O Hf O O Hf Hf Hf O O Hf O O Hf O O O O O O Hf Hf O O Hf O O O O O O O O Hf O O Hf O O Hf Hf O O Hf O O O O O O Hf O Hf O O O Hf O O O Hf Hf Hf Hf O O O O O Hf Hf Ge O B O O O O O O O O O B O O Ge Ge Ge O Ge Ge O O", "tags": "11101010101011101001100101010110001111101001011000011100110100110100000121111222111222112121221211121112111222122122121122212111121221212121222211111111111111111111111", "positions_angstrom": [[7.194, 3.989, 11.85], [2.671, 9.981, 11.139], [0.222, 6.118, 12.19], [4.388, 4.452, 6.127], [2.446, 7.288, 11.583], [7.135, 4.186, 6.06], [1.758, 1.977, 11.823], [8.097, 5.47, 6.435], [7.468, 2.39, 12.033], [2.338, 1.19, 5.871], [6.314, 1.418, 9.87], [5.652, 2.505, 7.504], [5.832, 7.87, 9.612], [6.801, 6.603, 9.997], [9.832, 4.85, 12.661], [0.326, 8.301, 8.496], [8.238, 4.935, 12.679], [5.387, 7.601, 8.105], [7.51, 8.94, 7.038], [8.383, 8.473, 11.717], [6.61, 6.162, 17.861], [2.685, 3.723, 7.839], [7.8, 0.941, 7.629], [1.117, 3.23, 11.008], [9.202, 10.196, 5.483], [7.272, 1.056, 11.137], [0.176, 9.542, 5.814], [1.838, 5.892, 12.07], [9.549, 5.746, 5.734], [3.005, 1.06, 11.311], [8.599, 0.306, 10.492], [5.148, 8.707, 5.843], [6.307, 1.23, 8.276], [0.181, 9.492, 7.428], [2.821, 8.482, 10.548], [5.755, 4.44, 12.432], [9.525, 8.404, 9.424], [4.422, 8.197, 10.33], [7.28, 5.281, 9.16], [5.132, 10.328, 6.099], [8.254, 7.671, 16.192], [1.743, 5.409, 5.899], [5.978, 4.854, 8.341], [2.038, 4.595, 11.094], [0.517, 6.892, 7.706], [3.28, 1.704, 9.775], [6.898, 7.819, 15.368], [0.481, 6.482, 6.132], [0.49, 7.967, 5.346], [2.345, 2.781, 5.414], [3.814, 0.568, 5.554], [6.886, 9.096, 9.682], [1.738, 8.422, 9.33], [10.21, 3.589, 11.709], [2.765, 4.144, 6.269], [6.256, 7.944, 6.774], [7.581, 4.193, 10.288], [6.648, 10.434, 12.153], [8.501, 5.274, 8.011], [4.07, 1.094, 12.571], [6.557, 0.323, 5.436], [7.849, 10.387, 6.367], [7.726, 9.42, 12.853], [7.031, 8.485, 13.921], [1.267, 0.123, 5.242], [0.956, 2.766, 9.461], [5.297, 0.058, 7.725], [2.272, 2.344, 8.584], [1.971, 1.234, 7.455], [5.749, 4.013, 6.95], [7.004, 6.656, 6.155], [8.406, 9.187, 10.266], [9.945, 2.162, 23.284], [1.824, 0.427, 20.102], [8.909, 1.559, 18.551], [0.382, 5.7, 19.613], [9.911, 10.42, 19.633], [3.547, 3.91, 23.711], [2.104, 7.409, 22.189], [4.695, 5.659, 23.277], [5.875, 5.569, 19.588], [3.327, 8.124, 16.179], [7.0, 7.458, 19.974], [9.943, 5.661, 23.293], [5.945, 5.66, 21.692], [5.987, 0.408, 23.659], [4.082, 9.927, 16.961], [1.643, 5.356, 18.106], [8.795, 7.412, 23.72], [1.071, 6.746, 15.5], [8.798, 0.418, 23.719], [1.965, 3.849, 20.092], [8.796, 3.91, 23.715], [4.693, 9.156, 23.283], [0.957, 8.978, 19.508], [0.694, 9.154, 21.708], [4.929, 0.503, 18.6], [0.443, 1.83, 19.59], [3.172, 3.218, 17.502], [0.738, 3.912, 23.658], [9.972, 3.676, 19.728], [6.63, 2.611, 17.68], [0.026, 8.225, 17.754], [3.222, 9.158, 21.895], [1.891, 7.321, 20.092], [2.203, 9.64, 17.817], [5.186, 4.57, 14.333], [8.474, 2.162, 21.896], [0.738, 0.411, 23.658], [7.36, 7.411, 22.186], [10.36, 1.924, 14.463], [3.546, 7.409, 23.71], [9.945, 9.16, 23.295], [8.532, 3.643, 18.36], [8.473, 9.163, 21.908], [3.219, 5.659, 21.894], [8.57, 7.446, 18.206], [0.701, 2.16, 21.702], [7.124, 3.921, 19.9], [4.125, 5.911, 18.628], [0.693, 5.664, 21.706], [3.225, 2.158, 21.901], [5.987, 3.916, 23.658], [5.726, 2.114, 19.488], [3.547, 0.407, 23.714], [6.154, 9.336, 19.55], [6.004, 6.417, 15.174], [3.763, 5.407, 15.803], [9.819, 7.467, 19.884], [7.361, 0.412, 22.191], [4.782, 8.454, 18.442], [8.472, 5.662, 21.905], [5.986, 7.406, 23.654], [4.759, 6.919, 16.908], [7.358, 3.912, 22.186], [1.27, 8.598, 16.285], [4.693, 2.159, 23.29], [1.461, 3.778, 15.878], [5.947, 2.166, 21.707], [8.048, 0.874, 15.854], [0.737, 7.411, 23.667], [5.948, 9.155, 21.701], [2.109, 3.909, 22.185], [2.11, 0.408, 22.187], [2.114, 5.445, 15.207], [5.817, 8.691, 16.243], [8.803, 0.204, 18.864], [6.586, 3.425, 15.024], [9.229, 5.56, 18.291], [0.976, 2.279, 17.65], [8.979, 3.528, 16.426], [7.97, 9.633, 18.464], [3.001, 0.252, 15.307], [5.331, 0.975, 15.58], [8.913, -0.134, 13.37], [10.338, 4.676, 14.186], [1.9, 3.051, 17.069], [6.974, 0.613, 20.163], [4.602, 3.789, 19.663], [6.726, 1.999, 16.004], [10.252, 3.394, 15.33], [3.96, 1.345, 14.345], [2.561, 5.453, 13.485], [9.448, 0.493, 14.872], [3.056, 4.45, 18.809], [0.051, 9.866, 15.488], [3.88, 3.07, 14.431]]}, "run_times": ["melt and quench of 2 cells with the learned potential PET-MAD, 64 runs (167 atoms): 2,628 to 5,734 s each on 4 vCPUs (AMD EPYC, Intel Xeon).", "r²SCAN relaxation, 127 runs (167 atoms): 89 to 947 s each on 16 vCPUs (AMD EPYC, Intel Xeon).", "HSE06 single point, 4 runs (167 atoms): 550 to 1,149 s each on 16 vCPUs (AMD EPYC, Intel Xeon)."]}